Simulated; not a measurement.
{"formula": "BaTcO3", "space_group": "P6_3/mmc", "property": "relaxed structure and formation energy", "method": {"name": "r²SCAN", "program": "dft", "known_error": "On oxides and halides in our tests, it missed measured formation enthalpies by 0.07 eV per atom and volumes by 1% on average. Its competing phases and elements may have used any of our builds. Put on one zero, their energies agreed within 0.13 meV per atom in nine of ten, but about one magnetic run in fifty ended in another state."}, "notes": ["A learned potential took the relaxation's first steps, and DFT finished it. No distortion of lower symmetry was looked for, except any that an order of spins or orbitals brings, so the crystal may be unstable against one.", "The hull is built from a list of measured and predicted phases of these elements, in the same method. Most of those were relaxed by a learned potential and then loosely by DFT, which in a few left the potential's cell as it was.", "In our tests the cohesive energies of 22 transition metals missed by 0.4 eV per atom on average, and a compound carries its elements' errors in proportion.", "The density takes Tc's mass number as 98.", "A label such as Ba1 counts that element's sites, in the structure's order.", "The formation energy is relative to bcc Ba, hcp Tc and O₂ molecules.", "The relaxed crystal is itself among the listed phases, one from the Materials Project.", "Technetium has no stable isotope, so this crystal is radioactive.", "r²SCAN can choose the wrong magnetic order, or give one to a crystal that really has none."], "caution": "Some of these results are doubtful; see the notes after them.", "values": {"formation_energy_eV_per_atom": -2.416, "energy_above_hull_meV_per_atom": 0, "cohesive_energy_eV_per_atom": 5.78, "band_gap_eV": 1.54, "gap_is_direct": false, "least_direct_gap_eV": 1.65, "density_g_per_cm3": 6.94, "volume_Å3_per_atom": 13.56, "magnetic_order": "antiferromagnetic", "kind_of_order_is_decided_in_this_method": true, "net_moment_μB_per_formula_unit": 0.0, "dimensions_of_bonding": 3, "is_polar": false, "nearest_neighbours_Å": {"Tc–O": 2.0, "Ba–O": 2.85}, "neighbours": {"Ba1": "12 O (6 at 2.89 and 6 at 2.90 Å) [BaO₁₂ anticuboctahedron]", "Ba2": "12 O (3 at 2.85, 6 at 2.89 and 3 at 2.96 Å) [BaO₁₂ cuboctahedron]", "Tc1": "6 O at 2.01 Å [TcO₆ octahedron]", "Tc2": "6 O (3 at 2.00 and 3 at 2.02 Å) [TcO₆ octahedron, angles 84 to 93°]", "O1": "2 Tc at 2.02 Å (79° apart) and 4 Ba (2 at 2.85 and 2 at 2.89 Å)", "O2": "2 Tc at 2.00 and 2.01 Å (179° apart) and 4 Ba (2 at 2.89, 1 at 2.90 and 1 at 2.96 Å)"}, "shortest_distances_of_other_pairs_Å": {"Tc–Tc": 2.59, "Ba–Tc": 3.46}, "lowest_mixture_of_other_formulas": [{"formula": "Ba3Tc2O7", "space_group": "I4/mmm", "share_of_atoms": 0.8, "formation_energy_eV_per_atom": -2.512, "structure_is_from": "Alexandria"}, {"formula": "TcO2", "space_group": "P2_1/c", "share_of_atoms": 0.2, "formation_energy_eV_per_atom": -1.667, "structure_is_from": "the Materials Project"}], "energy_above_that_mixture_meV_per_atom": -73}, "structure": {"cell": {"a": 5.773, "c": 14.093}, "sites": [["Ba", "2b", 0, 0, 0.25], ["Ba", "4f", "1/3", "2/3", 0.0921], ["Tc", "2a", 0, 0, 0], ["Tc", "4f", "1/3", "2/3", 0.6583], ["O", "6h", 0.5109, 0.0218, 0.25], ["O", "12k", 0.1654, 0.3308, 0.5807]], "relaxed_in": "r²SCAN", "before_relaxation": {"source": "a calculated one from the Materials Project", "space_group": "P6_3/mmc", "cell": {"a": 5.799, "c": 13.951}, "sites": [["Ba", "2b", 0, 0, 0.25], ["Ba", "4f", "1/3", "2/3", 0.0911], ["Tc", "2a", 0, 0, 0], ["Tc", "4f", "1/3", "2/3", 0.6622], ["O", "6h", 0.5074, 0.0148, 0.25], ["O", "12k", 0.1657, 0.3314, 0.5819]]}}, "notes_on_the_results": {"notes": ["Through its 12 O, Ba1 shares faces with 6 Ba and 8 Tc, and corners with 12 Ba. Through its 12 O, Ba2 shares faces with 7 Ba and 7 Tc, and corners with 9 Ba and 3 Tc. Through its 6 O, Tc1 shares faces with 8 Ba, and corners with 6 Tc (Tc–O–Tc 179°). Through its 6 O, Tc2 shares faces with 7 Ba and 1 Tc, and corners with 3 Ba and 3 Tc (Tc–O–Tc 179°).", "Another structure of this formula, in space group P6_3/mmc too but with its atoms arranged differently, lies 10 meV per atom above the crystal.", "The band gap is indirect, from M to A. The least direct gap lies at a point near k = (0.45, 0, 0.39). Here k is in the reciprocal axes of the conventional cell.", "Without a U, the gap in r²SCAN of a compound with moments on an open d shell can be several times too narrow."]}, "run_times": {"relaxation_and_ground_state": ["r²SCAN single point, 5 runs (spin-polarised): from 6 s (30 atoms, 32 k-points) to 27 s (60 atoms, 54 k-points, light settings) on 16 vCPUs, summing to 76 s.", "r²SCAN single point, 13 runs (30 atoms, 108 k-points, light settings): from 19 s to 2.0 min (spin-polarised) on 4 vCPUs, summing to 10 min.", "r²SCAN single point, 4 runs (spin-polarised): from 3 s (30 atoms, 147 k-points) to 4 s (30 atoms, 324 k-points) on one H100 GPU, summing to 14 s.", "r²SCAN relaxation (30 atoms, 147 k-points, spin-polarised, 7 steps): 2.4 min on 4 vCPUs (Intel Xeon Platinum 8488C).", "r²SCAN relaxation, 2 runs (30 atoms, spin-polarised): 15 s (32 k-points, 7 steps) and 22 s (50 k-points, 8 steps) on 16 vCPUs (AMD EPYC).", "r²SCAN single point (30 atoms, 32 k-points, spin-polarised): 26 s on 4 vCPUs (AMD EPYC).", "r²SCAN relaxation (30 atoms, 147 k-points, spin-polarised, 6 steps): 33 s on 16 vCPUs (AMD EPYC).", "r²SCAN single point with band energies (30 atoms, 147 k-points, bands at 54 k-points, spin-polarised): 2.1 min on 4 vCPUs (Intel Xeon 6975P-C).", "r²SCAN single point with band energies, 3 runs (30 atoms, 147 k-points, spin-polarised): from 17 s (bands at 30 k-points) to 22 s (bands at 35 k-points) on 16 vCPUs (AMD EPYC), summing to 56 s.", "Together these used 1.9 vCPU-hours and 14 s of an H100."]}}